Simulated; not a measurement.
{"formula": "C14H17F2NO4", "space_group": "P-1", "property": "effective masses", "method": {"name": "r²SCAN+rVV10 without spin–orbit coupling or phonons, as the bare bands' conductivity masses, averaged over each edge's carriers at 300 K", "program": "The DFT code and BoltzTraP2 26.3.1"}, "notes": ["A carrier's mass is the harmonic mean over directions.", "The distance to the next band is the least at one k-point, among the states within 0.1 eV of the edge.", "A density-of-states mass gives the effective density of states at 300 K, and can lie under the conductivity mass where a band isn't parabolic.", "Values are capped at 50 mₑ. A heavier mass is only rough, and the interpolation's noise can make it far too light.", "Coordinates of k are in the reciprocal axes of the conventional cell.", "The remaining notes are on the crystal's structure and ground state.", "In a crystal of molecules, the gap in r²SCAN+rVV10 was typically 35 to 45% narrower than by G₀W₀ in our tests."], "structure": {"cell": {"a": 7.858, "b": 8.498, "c": 10.286, "alpha": 90.5, "beta": 107.16, "gamma": 103.98}, "sites": [["C", "2i", 0.0055, 0.4065, 0.2582], ["C", "2i", 0.0256, 0.1972, 0.1189], ["C", "2i", 0.0399, 0.3816, 0.61], ["C", "2i", 0.1502, 0.2974, 0.5838], ["C", "2i", 0.2981, 0.0545, 0.7499], ["C", "2i", 0.3041, 0.5502, 0.7847], ["C", "2i", 0.3272, 0.8468, 0.2701], ["C", "2i", 0.3528, 0.3328, 0.6517], ["C", "2i", 0.3587, 0.3042, 0.8986], ["C", "2i", 0.3569, 0.9632, 0.6497], ["C", "2i", 0.3868, 0.7549, 0.1702], ["C", "2i", 0.4038, 0.2356, 0.7788], ["C", "2i", 0.4201, 0.5122, 0.7001], ["C", "2i", 0.437, 0.0246, 0.2981], ["H", "2i", 0.0709, 0.9037, 0.9513], ["H", "2i", 0.1062, 0.6444, 0.4416], ["H", "2i", 0.113, 0.1526, 0.2061], ["H", "2i", 0.1116, 0.277, 0.068], ["H", "2i", 0.1497, 0.043, 0.7134], ["H", "2i", 0.1793, 0.837, 0.2275], ["H", "2i", 0.278, 0.8362, 0.6352], ["H", "2i", 0.3273, 0.0003, 0.8474], ["H", "2i", 0.3052, 0.6285, 0.1492], ["H", "2i", 0.3213, 0.0104, 0.5492], ["H", "2i", 0.3535, 0.675, 0.8294], ["H", "2i", 0.344, 0.7882, 0.3659], ["H", "2i", 0.3613, 0.8103, 0.0729], ["H", "2i", 0.3957, 0.0889, 0.3715], ["H", "2i", 0.4199, 0.3076, 0.5776], ["H", "2i", 0.4069, 0.085, 0.2034], ["H", "2i", 0.4349, 0.4533, 0.2399], ["O", "2i", 0.0877, 0.7176, 0.837], ["O", "2i", 0.1715, 0.4477, 0.3077], ["O", "2i", 0.3213, 0.4516, 0.8998], ["O", "2i", 0.3607, 0.2324, 1], ["N", "2i", 0.1134, 0.5179, 0.7059], ["F", "2i", 0.0777, 0.1713, 0.4862], ["F", "2i", 0.3991, 0.6069, 0.5896]], "relaxed_in": "r²SCAN+rVV10", "starting_structure": "a measured one from the Crystallography Open Database"}, "values": {"electron_mass_mₑ": 23, "electron_masses_by_direction_mₑ": {"along a": 8.3, "at 15° from [111]": "over 50", "at 17° from [01−1]": "over 50"}, "electron_density_of_states_mass_mₑ": 12, "effective_density_of_conduction_states_at_300_K_per_cm3": 1.1e+21, "conduction_bottom_at": "zone-boundary point k = (0, 0.5, −0.5)", "distance_to_the_next_conduction_band_eV": 0.12, "hole_mass_mₑ": 44, "hole_masses_by_direction_mₑ": {"at 7° from [1−11]": 31, "at 9° from [111]": 36, "at 23° from [10−1]": "over 50"}, "hole_density_of_states_mass_mₑ": 17, "effective_density_of_valence_states_at_300_K_per_cm3": 1.8e+21, "valence_top_at": "zone-boundary point k = (0.5, 0, 0)", "distance_to_the_next_valence_band_eV": 0.0}, "ground_state": {"method": "r²SCAN+rVV10", "program": "dft", "energy_above_hull_meV_per_atom": 232, "magnetic_order": "none"}, "notes_on_the_results": {"notes": ["Electrons, whose edge lies at the zone-boundary point k = (0, 0.5, −0.5): 8.33 mₑ along a, 130 at 15° from [111] and 810 at 17° from [01−1], with a harmonic mean of 23.2. Their density-of-states mass, with all bands and valleys, is 12.1 mₑ. At the edge's own wavevector, the next band lies 0.16 eV higher. Among the states within 0.1 eV of the edge, that vertical distance falls to about 0.12 eV.", "Holes, whose edge lies at the zone-boundary point k = (0.5, 0, 0): 30.7 mₑ at 7° from [1−11], 36.2 at 9° from [111] and 120 at 23° from [10−1], with a harmonic mean of 43.8. Their density-of-states mass, with all bands and valleys, is 17.1 mₑ. At the edge's own wavevector, the next band lies 0.07 eV lower. Among the states within 0.1 eV of the edge, that vertical distance falls to zero.", "The remaining notes are on the crystal's structure and ground state.", "Its volume ends 9% smaller than in the measured structure from which it began. The calculation leaves out thermal and zero-point expansion."], "on_the_method": {"known_error": "We have no test on crystals of molecules or on bands as narrow as its electrons' and holes', whose masses depend strongly on the functional, and whose real carriers often hop as small polarons."}}, "run_times": {"this_property": ["r²SCAN+rVV10 single point with band energies, 5 runs (76 atoms, 18 k-points): from 12 s (bands at 1 k-point) to 3.1 min (bands at 320 k-points) on 16 vCPUs (Intel Xeon), summing to 7.2 min.", "BoltzTraP2, band interpolation and Boltzmann transport (76 atoms, 4 bands, 84 irreducible k-points): 2 s on 4 vCPUs (Intel Xeon).", "Together these used 1.9 vCPU-hours."]}}